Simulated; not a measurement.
{"formula": "La2O2Se", "space_group": "P-3m1", "property": "elastic stiffness", "method": {"name": "r²SCAN, from the stresses under strains of about 1% with the atoms relaxed, at 0 K", "program": "dft", "known_error": "In our tests of r²SCAN on semiconductors and insulators without moments, the bulk modulus was typically 6% from the measured one (167 crystals), and the shear modulus 4%, mostly too high (57)."}, "notes": ["The constants are the independent ones, in Voigt's notation, with x along a and y in the plane of a and b.", "The first three moduli are a polycrystal's, as Hill's means of Reuss's and Voigt's bounds, and they give the sound speeds and the Debye temperature. The hydrostatic bulk modulus is a single crystal's, in the limit of zero pressure. The minimum conductivity is Cahill's estimate of what vibrations alone would carry in the same solid fully disordered, at high temperature, and isn't the crystal's.", "An elastically stable crystal can still have unstable vibrations.", "The remaining notes are on the crystal's structure and ground state.", "The gap in r²SCAN is typically 20 to 30% too narrow, by our tests."], "structure": {"cell": {"a": 4.093, "c": 7.172}, "sites": [["La", "2d", "1/3", "2/3", 0.2885], ["O", "2d", "1/3", "2/3", 0.6236], ["Se", "1a", 0, 0, 0]], "relaxed_in": "r²SCAN", "starting_structure": "a measured one from the Crystallography Open Database"}, "values": {"bulk_modulus_GPa": 97.5, "shear_modulus_GPa": 50.4, "young_modulus_GPa": 129, "poisson_ratio": 0.28, "elastically_stable": true, "elastic_constants_GPa": {"C11": 155, "C12": 68.2, "C13": 66.4, "C33": 166, "C44": 60.6, "C14": -5.2}, "density_g_per_cm3": 6.2, "hydrostatic_bulk_modulus_GPa": 97.5, "bulk_modulus_bounds_GPa": [97.5, 97.5], "shear_modulus_bounds_GPa": [49.6, 51.2], "universal_anisotropy_index": 0.16, "bulk_over_shear_modulus": 1.93, "young_moduli_along_x_y_z_GPa": [114, 114, 126], "linear_compressibilities_along_x_y_z_per_TPa": [3.53, 3.53, 3.21], "longitudinal_sound_speed_km_per_s": 5.15, "transverse_sound_speed_km_per_s": 2.85, "mean_sound_speed_km_per_s": 3.17, "debye_temperature_K": 344, "minimum_lattice_thermal_conductivity_W_per_m_K": 0.8}, "ground_state": {"method": "r²SCAN", "program": "dft", "energy_above_hull_meV_per_atom": 0, "magnetic_order": "none"}, "run_times": {"this_property": ["r²SCAN relaxation in a fixed cell for the elastic constants, 3 runs (5 atoms, 196 k-points): from 20 s to 33 s (both of those: 5 steps) on 4 vCPUs (Intel Xeon), summing to 86 s.", "r²SCAN relaxation in a fixed cell for the elastic constants (5 atoms, 196 k-points, 5 steps): 6 s on one H100 GPU.", "Together these used 5.7 vCPU-minutes and 6 s of an H100."]}}